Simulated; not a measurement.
{"formula": "Yb2CoOsO6", "space_group": "P-1", "property": "band gap", "method": {"name": "HSE06, without phonons or spin–orbit coupling", "program": "dft", "known_error": "In our tests on 44 magnetic insulators of 3d metals, HSE06 missed the measured gap, mostly an edge of absorption, by 0.7 eV on average, and was usually too wide."}, "notes": ["Whether the gap is direct is judged in the zone of the magnetic cell, which is twice as large as the crystal's primitive cell and folds its bands.", "HSE06 with spin–orbit coupling isn't set up here for magnets.", "Spin–orbit coupling, which is left out, splits a partly filled f shell, and may change this gap markedly.", "An atomic sphere holds only a third to three quarters of a 4d or 5d ion's spin.", "The remaining notes are on the crystal's structure and ground state.", "The crystal's structure is within 0.1 Å of space group C2/m.", "r²SCAN binds trivalent Yb too weakly, by about 0.6 eV for each Yb atom beyond its usual error, and divalent YbCl₂ by 0.4, in our tests against measurement. It also puts Yb's filled 4f levels too high, which narrows the gap of a compound of divalent Yb or closes it.", "The magnetic orders were compared without spin–orbit coupling, which is strong on Os, and can change which is lowest.", "r²SCAN+U can choose the wrong magnetic order, or give one to a crystal that really has none.", "With a U, an order of the d orbitals can distort a crystal far more than it really does."], "caution": "Some of these results are doubtful; see the notes after them.", "structure": {"cell": {"a": 5.441, "b": 5.449, "c": 5.472, "alpha": 119.25, "beta": 90.49, "gamma": 119.29}, "sites": [["Yb", "2i", 0.2509, 0.4969, 0.7211], ["Co", "1a", 0, 0, 0], ["Os", "1f", 0.5, 0, 0.5], ["O", "2i", 0.1842, 0.8639, 0.6728], ["O", "2i", 0.2655, 0.5263, 0.145], ["O", "2i", 0.3212, 0.1375, 0.323]], "relaxed_in": "r²SCAN+U (U = 2.3 eV on Co)", "starting_structure": "a calculated one from the Alexandria database"}, "values": {"band_gap_eV": 0.82, "gap_type": "indirect, but nearly direct", "least_direct_gap_eV": 0.83, "band_gap_with_spin_orbit_eV": null, "sizes_of_the_largest_moments_within_atomic_spheres_μB": {"Co": 2.58, "Os": 0.99, "Yb": 0.95}}, "ground_state": {"method": "r²SCAN+U", "program": "dft", "energy_above_hull_meV_per_atom": 54, "band_gap_eV": 0.0, "band_gap_with_spin_orbit_eV": 0.0, "magnetic_order": "antiferromagnetic", "kind_of_order_is_decided_in_this_method": false}, "notes_on_the_results": {"notes": ["The moments change markedly in HSE06: one on Yb is 0.95 μB and has turned over, against 0.54 μB in r²SCAN+U.", "HSE06 can hold up moments and open a false gap in a compound of a 4d or 5d metal that is really a metal, as many ruthenates and molybdates are.", "The structure was relaxed as a metal's, since r²SCAN+U leaves it no gap.", "The remaining notes are on the crystal's structure and ground state.", "The crystal's relaxation began in space group C2/m with 10 atoms in the primitive cell, and didn't keep that symmetry.", "The magnetic order is undecided, since the lowest states are too close to rank with confidence.", "The crystal comes out as a metal with its U, which suits insulators: a U favours moments, and an order of charges or orbitals that would open a gap can be missed."]}, "run_times": {"this_property": ["HSE06 single point with band energies, 3 runs (20 atoms, 64 k-points, spin-polarised): from 60 min (bands at 1 k-point) to 89 min (bands at 7 k-points) on 16 vCPUs (Intel Xeon), summing to 3.5 h.", "PBEsol+U single point, 6 runs (20 atoms, 12 k-points, spin-polarised): 77 s to 4.2 min each on 4 vCPUs (Intel Xeon), summing to 15 min.", "PBEsol+U search for the lowest filling of the orbitals (20 atoms, 12 k-points, spin-polarised, light settings): 4.8 min on 4 vCPUs (Intel Xeon).", "PBEsol+U single point, with its SCF unconverged (20 atoms, 12 k-points, spin-polarised): 76 s on 4 vCPUs (Intel Xeon).", "Together these used 58 vCPU-hours."]}}